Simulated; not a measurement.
{"property": "binding energies and charge levels of a defect pair", "host": "bulk hexagonal BN", "formula": "BN", "space_group": "P6_3/mmc", "defect": "Be on a site of B next to C on a site of B", "symbol": "Be_B–C_B", "method": "The defects' values and the gaps are calculated by DFT, and not measured. The main ones are the hybrid HSE06's, with PBE0's and r²SCAN's beside them where those were obtained. The program is the DFT code, a plane-wave PAW code, at 420 eV, with one mean-value k-point in each supercell. In every functional the cell is held at the measured lattice, and the host's sites and the distances between them are r²SCAN's. At each charge r²SCAN relaxed many starts in the small cell (sites, bonds made or broken, spins and random moves), and the best of those in the main cell. HSE06 then relaxed the best few at the charges that might be stable, with further starts where a carrier might settle on one atom. PBE0, whose gap is wider, relaxed HSE06's lowest states again. Charged cells have Kumagai and Oba's correction (Phys. Rev. B 89, 195205), by our own code, with the static permittivity. Band edges are the perfect crystal's in the same functional, a hybrid's from a coarse mesh plus r²SCAN's change to a fine one, and they aren't shifted to the measured gap. As a check of the size, r²SCAN's lowest structures were relaxed again in the large cell. There is no spin–orbit coupling, dispersion term or vibrational energy. Each run's spin is collinear and fixed. Open shells with no net spin were tried only on dangling bonds in a covalent crystal, or where some moments had turned over by themselves. Holes on separate anions were mostly tried only with parallel spins, so their net spin is undecided.", "known_error": "Against 60 measured levels of pairs, most of them in Si and none a deep one in an oxide, this method's HSE06 missed by 0.09 eV on average and by at most 0.42, so close levels or spins may be in the wrong order, and 14 of the 60 came out metastable or at or beyond a band's edge. Against 18 measured binding energies HSE06 missed by 0.21 eV on average and by at most 0.74, nearly always binding too strongly. Other functionals' values weren't checked against measurements. Levels in wide-gap oxides and nitrides are probably less sure, since they move with the share of exact exchange. The large cell moved about 95% of r²SCAN's levels and bindings by 0.09 eV or less, though it tends to move a layered host's further. Searching 61 defects again, with three times the random moves, found a lower state in HSE06 for 5 of them, by 0.2 to 0.5 eV, and at 7 of 183 stable charges.", "definitions": "The two parts are nearest neighbours of their kinds of site, and an interstitial lies beside its partner or on an atom beside it. A binding energy is the separate parts' energy less the pair's, so it's positive where they attract. At a fixed charge the parts share it in the cheapest way that their counted states allow, which may leave a hole (h⁺) or an electron (e⁻) to the crystal. At a given Fermi level each has its own stable charge, and electrons come and go at that level. A neutral defect is the lowest of its neutral state and its charged ones with their carriers given to the crystal, at the band's edge or self-trapped. Each charge has the lowest sites, shape and spin that were found for it, so a level may join states on unlike sites. Levels are thermodynamic. Stable charges, structures and unlabelled values are HSE06's. A level at or just beyond an edge is of a localised state, and may lie inside the real gap, above all where HSE06's is too narrow. Another functional's values are for the same charges, from its own valence band, and may lie outside its own gap. They're left out where no such state was obtained in it, or its lowest isn't counted. A state isn't counted if a carrier has over 30% of its weight spread on the far half of the atoms, so shallow, hydrogen-like levels are missing, and such a donor or acceptor shows as charged across the gap. Nor is one in which the host breaks down at an extreme charge, by joining its anions with more holes than the parts bring or by further atoms leaving their sites, though most that have a milder charge's shape do count, as do most pairs with v_O at +2. Such states weren't searched in full. A state's energy is its cell's less the perfect cell's, with its electrons exchanged at the valence band's top and no reservoir for its atoms. Its nearest atoms are in Å from its middle. An atom's moment is the spin in its share of the cell, which can be a neighbour's dangling bond's. A small v is a vacancy.", "notes_with_values_in_HSE06_unless_they_name_another_method": ["Some of these results are doubtful; see the notes after them."], "band_gap_eV": {"HSE06": 5.55, "PBE0": 6.3, "r2SCAN": 4.79}, "binding_energies": {"at_fixed_charge": [{"reaction": "Be_B(-1) + C_B(+1) → Be_B–C_B(0)", "binding_eV": {"HSE06": 1.45, "PBE0": 1.45, "r2SCAN": 1.42, "r2SCAN_in_the_large_cell": 1.54}}, {"reaction": "Be_B(-1) + C_B(0) → Be_B–C_B(-1)", "binding_eV": {"HSE06": 0.22, "PBE0": 0.21, "r2SCAN": 0.23, "r2SCAN_in_the_large_cell": 0.25}}], "by_fermi_level_in_HSE06": [{"fermi_level": "the valence band's top", "reaction": "Be_B(0) + C_B(+1) + e⁻ → Be_B–C_B(0)", "binding_eV": {"HSE06": 0.76}}, {"fermi_level": "mid-gap", "reaction": "Be_B(-1) + C_B(+1) → Be_B–C_B(0)", "binding_eV": {"HSE06": 1.45}}, {"fermi_level": "the conduction band's bottom", "reaction": "Be_B(-1) + C_B(-1) → Be_B–C_B(-1) + e⁻", "binding_eV": {"HSE06": 0.06}}], "between_neutral_defects_in_HSE06": {"binding_eV": {"HSE06": 4.39}, "with_their_carriers_in_the_crystal": []}}, "stable_charges_in_HSE06": [0, -1], "charge_transition_levels": [{"transition": "(0/-1)", "above_valence_band_eV": {"HSE06": 4.85, "PBE0": 5.24, "r2SCAN": 4.25, "r2SCAN_in_the_large_cell": 4.26}, "below_conduction_band_in_HSE06_eV": 0.7}], "parts_alone": {"Be_B": {"stable_charges_in_HSE06": [0, -1], "charge_transition_levels": [{"transition": "(0/-1)", "above_valence_band_eV": {"HSE06": 0.69, "PBE0": 1.04, "r2SCAN": 0.45, "r2SCAN_in_the_large_cell": 0.55}, "below_conduction_band_in_HSE06_eV": 4.87}]}, "C_B": {"stable_charges_in_HSE06": [1, 0, -1], "charge_transition_levels": [{"transition": "(+1/0)", "above_valence_band_eV": {"HSE06": 3.63, "PBE0": 4.0, "r2SCAN": 3.06, "r2SCAN_in_the_large_cell": 2.97}, "below_conduction_band_in_HSE06_eV": 1.92}, {"transition": "(0/-1)", "above_valence_band_eV": {"HSE06": 5.39, "PBE0": 5.77, "r2SCAN": 4.78, "r2SCAN_in_the_large_cell": 4.77}, "below_conduction_band_in_HSE06_eV": 0.16}]}}, "states": [{"method": "HSE06", "charge": 1, "stable_for_fermi_levels_eV": null, "net_spin_μB": 1, "structure": "One Be lies on a 3-fold site of B, with 3 N at 1.52 to 1.58 Å. One C lies on a 3-fold site of B, with 3 N at 1.33 to 1.38 Å. Those two atoms are 2.51 Å apart. Its largest moments, in μB, are 0.51 on N.", "energy_eV": {"HSE06": -27.736}, "of_which_Kumagai_Oba_correction_eV": 0.272}, {"method": "HSE06", "charge": 0, "stable_for_fermi_levels_eV": [0.0, 4.85], "net_spin_μB": 0, "structure": "One Be lies on a 3-fold site of B, with 3 N at 1.53 to 1.59 Å. One C lies on a 3-fold site of B, with 3 N at 1.32 to 1.39 Å. Those two atoms are 2.54 Å apart.", "energy_eV": {"HSE06": -27.776}, "of_which_Kumagai_Oba_correction_eV": 0, "nearest_atoms": ["Be 1.27 0.02 0.00", "C -1.27 -0.02 0.00", "N -0.15 -0.71 0.00", "N -2.47 -0.69 0.00", "N -1.25 1.37 0.00", "N 1.27 1.55 0.00", "N 2.60 -0.76 0.00"]}, {"method": "HSE06", "charge": -1, "stable_for_fermi_levels_eV": [4.85, 5.55], "net_spin_μB": 1, "structure": "One C lies on a 3-fold site of B, with 3 N at 1.36 to 1.42 Å. One Be lies on a 3-fold site of B, with 3 N at 1.54 to 1.56 Å. Those two atoms are 2.53 Å apart. Its largest moments, in μB, are 0.50 on C.", "energy_eV": {"HSE06": -22.926}, "of_which_Kumagai_Oba_correction_eV": 0.324, "nearest_atoms": ["C 0.63 1.10 0.00", "Be -0.63 -1.10 0.00", "N -0.58 0.47 0.00", "N 0.64 2.50 -0.01", "N 1.84 0.37 -0.01", "N 0.71 -1.88 -0.01", "N -1.97 -1.88 0.00"]}], "search": {"charges_tried": [-2, -1, 0, 1, 2], "r2SCAN_relaxations_in_the_small_cell": 200, "r2SCAN_relaxations_in_the_main_cell": 10, "HSE06_relaxations": 6}, "host_crystal": {"lattice": "measured (Wyckoff, Crystal Structures, volume 1, 1963), with the atoms relaxed in r²SCAN", "primitive_cell_Å": ["2.5040 0.0000 0.0000", "-1.2520 2.1685 0.0000", "0.0000 0.0000 6.6610"], "atoms_Å": ["B 0.0000 1.4457 1.6652", "B 1.2520 0.7228 4.9958", "N 0.0000 1.4457 4.9958", "N 1.2520 0.7228 1.6652"], "static_permittivity_in_r2SCAN_xx_yy_zz": [6.2, 6.2, 3.1], "supercells": {"small": {"atoms": 96, "nearest_image_Å": 10}, "main": {"atoms": 168, "nearest_image_Å": 12.8, "matrix": [[-2, 3, -1], [-2, 3, 1], [5, 3, -1]], "k_point": [0.23, 0.27, 0.25]}, "large": {"atoms": 344, "nearest_image_Å": 15.9}}}, "notes_on_the_results": {"notes_with_values_in_HSE06_unless_they_name_another_method": ["No state of C_B(-2) was found, as each relaxation that ended had changed it into other defects or distorted the whole cell."]}, "run_times": ["search of many r²SCAN relaxations, four at a time, in the small cell, 10 runs (96 atoms): 58 to 827 s each on 16 vCPUs (AMD EPYC).", "r²SCAN relaxation, in the main cell, 11 runs: 29 to 110 s each on 8 vCPUs (AMD EPYC).", "HSE06 band edges, in the primitive cell (4 atoms): 6 s on 32 vCPUs (AMD EPYC).", "r²SCAN band edges, in the primitive cell, 2 runs (4 atoms): 7 s each on 32 vCPUs (AMD EPYC).", "HSE06 relaxation, in the main cell, 7 runs: 6 to 16 s each on one H100.", "r²SCAN relaxation, in the large cell, 3 runs: 4 to 7 s each on one H100.", "PBE0 relaxation, in the main cell, 4 runs: 5 to 9 s each on one H100.", "PBE0 band edges, in the primitive cell (4 atoms): 7 s on 32 vCPUs (AMD EPYC)."]}